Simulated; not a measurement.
{"formula": "Sc3Sb2S", "space_group": "P-3m1", "property": "plasma frequency and Fermi velocity", "method": {"name": "r²SCAN", "program": "The DFT code and BoltzTraP2 26.3.1", "known_error": "In our tests on 28 metals, its plasma frequencies missed the measured ones by 13% in the median and were mostly too high, most of all in the magnets Fe and FeSn, at 1.7 and 2.6 times the measured."}, "notes": ["BoltzTraP2 interpolated the bands from 449 irreducible k-points. The sums over the Fermi surface are at 300 K, without spin–orbit coupling. The plasma frequency is Drude's, unscreened. All electrons are taken to have one mean free path λ, which isn't calculated. Correlations that make electrons heavier are left out."], "structure": {"cell": {"a": 3.981, "c": 9.913}, "sites": [["Sc", "1a", 0, 0, 0], ["Sc", "2d", "1/3", "2/3", 0.3564], ["Sb", "2d", "1/3", "2/3", 0.8221], ["S", "1b", 0, 0, 0.5]], "relaxed_in": "r²SCAN", "starting_structure": "a calculated one from the Open Quantum Materials Database"}, "values": {"plasma_frequency_eV": 3.24, "rms_fermi_velocity_1e5_m_per_s": 5.34, "resistivity_times_mean_free_path_1e-16_ohm_m2": 25.5, "lowest_plasma_frequency_eV": 2.18, "highest_plasma_frequency_eV": 3.65, "resistivity_times_mean_free_path_along_best_axis_1e-16_ohm_m2": 20.2, "resistivity_times_mean_free_path_along_worst_axis_1e-16_ohm_m2": 53.8}, "ground_state": {"method": "r²SCAN", "program": "dft", "energy_above_hull_meV_per_atom": 63, "magnetic_order": "none"}, "notes_on_the_results": {"notes": ["The plasma frequency is 3.65 eV in the ab plane and 2.18 along c, with a root mean square of 3.24. On their own k-mesh, these sums have 0.32 states per eV and atom at the Fermi level.", "The resistivity times λ is 20.2 × 10⁻¹⁶ Ω m² in the ab plane and 53.8 along c, with a harmonic mean of 25.5."]}, "run_times": {"this_property": ["r²SCAN single point with band energies, 5 runs (6 atoms, 400 k-points): from 9 s to 16 s (both of those: bands at 320 k-points) on 4 vCPUs, summing to 59 s.", "BoltzTraP2, band interpolation and Boltzmann transport, 3 runs (6 atoms, 5 bands): from 4 s (69 irreducible k-points) to 4 s (449 irreducible k-points) on 4 vCPUs (Intel Xeon), summing to 12 s.", "Together these used 4.7 vCPU-minutes."]}}